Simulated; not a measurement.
{"step": "H in a bond of the channel → H on the interface's N, in a cell of charge +1", "site": "one of the stack's own N atoms", "place": "2.0 Å into the amorphous Si₃N₄ from interface 2, Si(001) under Si₃N₄", "stack": "Si₃N₄ on Si(001)", "series": ["a proton that crosses the interface in a stack of Si₃N₄ on Si(001)"], "model": "The clean cell has 253 atoms and is 11.5 × 11.5 Å in the plane. It repeats 19 Å of Si and 10 Å of amorphous Si₃N₄, with no vacuum. In the plane the Si has r²SCAN's lattice constant (a = 5.444 Å). The film is one small network of about 2.9 g/cm³, which stands in for the glass. 12% of its atoms are H, which its band edges and permittivity leave out. The channel's atoms with one, two and three bonds to N number 1, 6 and 2 at interface 1, and 2, 5 and 3 at interface 2. The cell has one twofold N atom and one fourfold N atom. The cell is one of 48 networks that were annealed by switching bonds under a model of springs, with 18 H atoms on chosen sorts of site. The learned potential PET-MAD relaxed the lowest, and r²SCAN chose among eight for a low energy, a clean gap, a small field in the channel and a usual density. The cell was aged until 47 anneals and pushes with PET-MAD proposed nothing that r²SCAN put 0.01 eV lower. r²SCAN then relaxed its atoms and its period. A real interface has many local structures, and this is only one.", "method": "Plane-wave PAW DFT in our DFT code, with waves that fade out about a cutoff of 510 eV and end at 561, the one k-point (¼, ¼, ¼) and 0.01 eV of Gaussian smearing. A model of springs sketched routes for this step, with its possible partners and the sides from which they meet. PET-MAD and another learned potential followed those, and proposed 2 routes. The meta-GGA r²SCAN took a single point at each one's top, and relaxed the ends of each, with all atoms free in a fixed lattice. It ran a climbing-image nudged elastic band of five inner images on 1 of them. The screened hybrid HSE06 then relaxed that route's ends and band again. The values in the double range-separated hybrid HISS are single points on HSE06's structures. A charge's periodic images are removed by this study's own solution of Komsa and Pasquarello's model for layered dielectrics. A band edge is the bulk's in the same functional, lined up by the potential in its layer. Every functional's start, top and end were solved with a search for lower electronic states. This is one step at one site of one model, and another mechanism can be lower. The energies have no vibrations, tunnelling or temperature.", "known_errors": "Against 10 measured activation energies of H₂'s reaction with dangling bonds and of the H's loss, with zero-point terms, HSE06 was 0.35 eV off on average (16% of their size). That missed our marks, but beat predicting no change between like cases. The others' mean misses were: HISS 0.36 eV (17%), r²SCAN 0.39 eV (18%). At the Si and Ge of a channel, its barriers counted from H₂ in the gas were on average 0.33 eV too low (21%), and its energies to free an H atom 0.48 eV too high (18%). Some of the measured barriers count from H₂ dissolved in the oxide, which could move that first error by 0.1 eV (6%) either way. Those are all in Si, SiGe, SiC or SiO₂, and no other material's, passivant's or step's energy was checked. In 162 cases drawn at random, a wider search from another seed found a top over 0.1 eV lower in r²SCAN for 11, by up to 1.05 eV (65% of its barrier). In 124 cases, VASP's r²SCAN barrier on the same structures differed by 0.01 eV on average (0.9%).", "conventions": "The reaction energy is the end's less the start's. Each is this route's own local minimum, with the reactants or the products side by side, and their lowest form can lie well under it. Atoms keep their numbers in the clean stack, but for added ones and the site's own H, which follow those, and z runs across the layers. Each near atom is given in one periodic image, so a bond may cross the cell's edge. An IAO charge is an atom's charge in our DFT code's intrinsic atomic orbitals. This thin cell's gap is wider than the bulk's, so it can hold a carrier on atoms that it would leave in a thick layer.", "bonds_in_HSE06": {"broken": ["Si9–H254", "Si160–H254"], "formed": ["Si9–Si160", "N217–H254"]}, "barrier_eV": {"HSE06": 2.08, "HISS": 2.33, "r²SCAN": 2.02}, "reverse_barrier_eV": {"HSE06": 1.89, "HISS": 2.05, "r²SCAN": 1.72}, "reaction_energy_eV": {"HSE06": 0.19, "HISS": 0.28, "r²SCAN": 0.29}, "agreement_of_the_functionals": {"spread_of_the_barrier": "0.31 eV, or 15% of HSE06's barrier", "all_give_the_reaction_energy_one_sign": true}, "paths": {"HSE06": {"distance_along_it_angstrom": [0.0, 0.61, 1.23, 1.88, 2.33, 2.73, 3.17], "uncorrected_energy_eV": [0.0, 0.13, 0.8, 2.07, 0.97, 0.35, 0.17], "lengths_angstrom": {"Si9–Si160": [3.31, 3.18, 2.9, 2.67, 2.57, 2.49, 2.46], "Si9–H254": [1.8, 1.76, 1.79, 2.21, 2.59, 2.92, 3.21], "Si160–H254": [1.52, 1.52, 1.56, 1.62, 1.83, 2.11, 2.26], "N217–H254": [2.72, 2.51, 2.16, 1.51, 1.08, 1.03, 1.04]}}, "r²SCAN": {"distance_along_it_angstrom": [0.0, 0.6, 1.26, 1.88, 2.28, 2.79, 3.15], "uncorrected_energy_eV": [0.0, 0.13, 0.87, 2.01, 1.14, 0.38, 0.28], "lengths_angstrom": {"Si9–Si160": [3.29, 3.17, 2.87, 2.66, 2.58, 2.48, 2.46], "Si9–H254": [1.78, 1.74, 1.82, 2.24, 2.58, 2.99, 3.21], "Si160–H254": [1.52, 1.53, 1.55, 1.62, 1.8, 2.15, 2.26], "N217–H254": [2.72, 2.52, 2.13, 1.51, 1.1, 1.04, 1.05]}}}, "hydrogen's_vibrations_in_r²SCAN": {"moving_atoms_with_all_others_held": ["H254"], "harmonic_modes_per_cm": {"start": [630, 785, 1988], "top": ["1356i", 877, 1662], "end": [1004, 1278, 2848]}, "zero_point_energy_to_add_eV": {"barrier": {"H": -0.054, "D": -0.038}, "reverse_barrier": {"H": -0.161, "D": -0.114}, "reaction_energy": {"H": 0.107, "D": 0.076}}}, "rates": {"about": "Estimates as (kT/h) exp(−barrier/kT), with any zero-point term above, and with no entropy or tunnelling. They are for atoms that already lie as at that end, so the supply of a reactant isn't in them. A barrier under 0.15 eV has none, nor has a path with no top between its ends, or an end that is held or that lies over a dip. The isotope ratio is from the harmonic partition functions of the modes above. An error of 0.1 eV is a factor of 18 at 125 °C, and of 6 at 400 °C.", "forward at 125 °C": {"log10_per_second": {"HSE06": -12.7, "HISS": -15.9, "r²SCAN": -12.0}, "spread_in_decades": 3.9, "rate_over_that_with_D_for_every_moving_H": 1.8}, "forward at 400 °C": {"log10_per_second": {"HSE06": -2.0, "HISS": -3.9, "r²SCAN": -1.6}, "spread_in_decades": 2.3, "rate_over_that_with_D_for_every_moving_H": 1.6}, "reverse at 125 °C": {"log10_per_second": {"HSE06": -9.0, "HISS": -11.0, "r²SCAN": -6.8}, "spread_in_decades": 4.2, "rate_over_that_with_D_for_every_moving_H": 3.9}, "reverse at 400 °C": {"log10_per_second": {"HSE06": 0.2, "HISS": -1.0, "r²SCAN": 1.5}, "spread_in_decades": 2.5, "rate_over_that_with_D_for_every_moving_H": 2.3}}, "electrons_in_HSE06": {"gap of Si, eV": 1.13, "start": {"iao_charges": {"H254": -0.21, "Si9": 0.7, "Si160": 1.37, "N217": -1.15}}, "top": {"iao_charges": {"H254": 0.2, "Si9": 0.54, "Si160": 1.15, "N217": -1.04}, "localised orbitals over the valence edge of Si": [{"eV": 1.16, "spin": "both", "filling": 0.0, "largest_shares": {"H254": 0.11, "Si160": 0.1, "Si9": 0.08, "N217": 0.07}}]}, "end": {"iao_charges": {"H254": 0.32, "Si9": 0.49, "Si160": 1.05, "N217": -0.95}}}, "ends_in_HSE06": {"start": [{"atom": "H254", "bonds_angstrom": {"Si160": 1.517, "Si9": 1.801}, "bond_angles_degrees": [169.6]}, {"atom": "Si9", "bonds_angstrom": {"N247": 1.636, "H254": 1.801, "Si18": 2.323, "Si16": 2.45}, "bond_angles_degrees": [77.5, 98.0, 110.4, 114.2, 114.5, 132.1]}, {"atom": "Si160", "bonds_angstrom": {"H254": 1.517, "N217": 1.676, "N205": 1.735, "N243": 1.804}, "bond_angles_degrees": [87.4, 98.5, 105.9, 110.1, 116.8, 139.2]}, {"atom": "N217", "bonds_angstrom": {"Si155": 1.673, "Si160": 1.676, "Si187": 1.704}, "bond_angles_degrees": [96.3, 126.9, 132.9]}], "end": [{"atom": "H254", "bonds_angstrom": {"N217": 1.044}}, {"atom": "Si9", "bonds_angstrom": {"N247": 1.673, "Si18": 2.385, "Si16": 2.441, "Si160": 2.459}, "bond_angles_degrees": [85.0, 102.5, 105.7, 109.2, 127.8, 128.1]}, {"atom": "Si160", "bonds_angstrom": {"N205": 1.761, "N217": 1.838, "N243": 1.854, "Si9": 2.459}, "bond_angles_degrees": [81.5, 103.7, 110.5, 112.1, 114.4, 128.2]}, {"atom": "N217", "bonds_angstrom": {"H254": 1.044, "Si155": 1.758, "Si187": 1.79, "Si160": 1.838}, "bond_angles_degrees": [95.4, 99.4, 102.2, 104.8, 120.0, 131.2]}]}, "near_atoms_in_HSE06_angstrom": {"start": {"H254": [0.32, 0.19, 1.44], "N217": [1.03, -0.94, -0.94], "Si160": [1.3, -0.7, 0.7], "Si9": [-1.06, 1.02, 2.24], "N247": [-1.95, 1.31, 0.9], "N213": [-2.08, -0.74, -1.17], "N243": [0.73, -2.39, 0.95], "Si155": [1.45, -0.07, -2.3], "Si187": [0.74, -2.61, -0.84], "N237": [1.93, 1.42, -1.51], "N205": [2.74, 0.25, 0.93], "Si185": [-2.93, 0.32, -0.01], "N139": [-0.02, -0.07, -3.23], "Si194": [-2.09, -2.37, -0.71], "H124": [-0.67, 3.22, 0.6], "Si167": [2.96, 1.66, -0.12], "Si175": [-1.68, -0.51, -2.87], "Si8": [-0.63, -2.69, 2.05], "N252": [-0.82, -3.2, -1.51], "Si16": [-0.78, -0.99, 3.61], "N207": [2.05, -3.2, -1.75], "N235": [2.74, -0.77, -3.26], "Si18": [-0.47, 2.91, 3.44], "H126": [-3.21, 2.95, 1.04], "Si4": [3.77, 0.34, 2.35]}, "top, those over 0.1 Å from the start": {"H254": [0.0, 0.0, 0.0], "N217": [0.89, -0.85, -0.88], "Si160": [1.22, -0.65, 0.85], "Si9": [-0.72, 0.84, 1.91], "N207": [2.01, -3.1, -1.72], "Si18": [-0.4, 2.76, 3.32]}, "end, those over 0.1 Å from the start": {"H254": [-0.24, -0.49, -0.93], "N217": [0.76, -0.79, -0.89], "Si160": [1.1, -0.51, 0.89], "Si9": [-0.67, 0.81, 1.97], "N247": [-1.82, 1.22, 0.83], "N207": [2.03, -3.05, -1.71], "Si18": [-0.41, 2.74, 3.35]}}, "run_times": ["r²SCAN relaxation in our DFT code (253 atoms): 48 s on 16 vCPUs (AMD EPYC).", "r²SCAN single point with a search for lower states in our DFT code, 4 runs (253 to 254 atoms): 81 to 162 s each on 16 vCPUs (AMD EPYC, Intel Xeon).", "sketches of the reaction's routes from a model of springs: 5 s on 2 vCPUs (AMD EPYC).", "searches for saddles and their ends with a learned potential, and not DFT (254 atoms): 12 s on one shared H100.", "r²SCAN single point in our DFT code, 2 runs (254 atoms): 29 to 52 s each on 16 vCPUs (AMD EPYC).", "r²SCAN relaxation of a reaction's end in our DFT code, 4 runs (254 atoms): 79 to 118 s each on 16 vCPUs (AMD EPYC, Intel Xeon).", "search of the reaction's routes with the learned potential PET-MAD (254 atoms): 1,549 s on 16 vCPUs (AMD EPYC).", "r²SCAN elastic band in our DFT code (254 atoms): 607 s on 16 vCPUs (Intel Xeon).", "HSE06 relaxation in our DFT code (253 atoms): 280 s on 16 vCPUs (AMD EPYC).", "HSE06 single point with a search for lower states in our DFT code, 4 runs (253 to 254 atoms): 389 to 760 s each on 32 vCPUs (AMD EPYC, Intel Xeon).", "HSE06 relaxation of a reaction's end in our DFT code, 2 runs (254 atoms): 231 to 277 s each on 16 vCPUs (AMD EPYC, Intel Xeon).", "HSE06 elastic band in our DFT code (254 atoms): 1,749 s on 32 vCPUs (AMD EPYC).", "HISS single point with a search for lower states in our DFT code, 4 runs (253 to 254 atoms): 376 to 1,196 s each on 32 vCPUs (AMD EPYC, Intel Xeon).", "r²SCAN displacements of hydrogen in our DFT code, 3 runs (254 atoms): 119 to 263 s each on 16 vCPUs (AMD EPYC, Intel Xeon)."]}